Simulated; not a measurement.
{"formula": "CaZrSb2", "space_group": "R-3m", "property": "electric field gradients and quadrupole couplings", "method": {"name": "r²SCAN+rVV10", "program": "dft", "known_error": "In our tests on 74 crystals, 83 quadrupole couplings of various elements lay typically 10% from the measured ones, and within 25% four times in five, though small ones can be far off."}, "notes": ["The gradients are for atoms at rest. Vzz is the tensor's principal value of largest size. A coupling is the size of eQVzz/h, for the isotope's tabulated quadrupole moment Q (Stone, IAEA, INDC(NDS)-0833, 2021).", "Spin–orbit coupling is left out, which can move the gradients at and beside Sb. In our tests it moved some heavy elements' by next to nothing, and Bi's in Bi₂Se₃ by over half."], "caution": "Some of these results are doubtful; see the notes after them.", "structure": {"cell": {"a": 4.206, "c": 21.864}, "sites": [["Ca", "3a", 0, 0, 0], ["Zr", "3b", 0, 0, 0.5], ["Sb", "6c", 0, 0, 0.2427]], "relaxed_in": "r²SCAN+rVV10", "starting_structure": "a calculated one from the Alexandria database"}, "values": {"sites": {"Ca": {"Vzz_1e21_V_per_m2": 0.23, "asymmetry": 0.0, "isotope": "43Ca", "quadrupole_coupling_size_MHz": 0.228, "highest_NQR_line_MHz": 0.049}, "Zr": {"Vzz_1e21_V_per_m2": -2.74, "asymmetry": 0.0, "isotope": "91Zr", "quadrupole_coupling_size_MHz": 11.6, "highest_NQR_line_MHz": 3.49}, "Sb": {"Vzz_1e21_V_per_m2": -3.42, "asymmetry": 0.0, "Vzz_axis": "along c", "isotope": "121Sb", "quadrupole_coupling_size_MHz": 44.9, "highest_NQR_line_MHz": 13.5}}}, "ground_state": {"method": "r²SCAN+rVV10", "program": "dft", "energy_above_hull_meV_per_atom": 0, "magnetic_order": "none"}, "notes_on_the_results": {"notes": ["By Löwdin's projections, Sb's p orbital along the axis of Vzz holds 1.35 electrons, and the two across it 1.31 each on average. These counts move charge from anions to cations, so they compare only between sites with like neighbours, and to about 0.03 electron. In our tests an imbalance of under 0.2 electron followed the gradient poorly.", "At Ca and Zr, a coarser mesh of k-points may change the gradient by up to a quarter, or by 0.04 × 10²¹ V/m² where it is small."]}, "run_times": {"this_property": ["r²SCAN+rVV10 single point with electric field gradients, 2 runs (4 atoms): 10 s (4,000 k-points) and 19 s (10,584 k-points) on 16 vCPUs (AMD EPYC).", "r²SCAN+rVV10 single point (4 atoms, 2,048 k-points): 31 s on 4 vCPUs (AMD EPYC).", "Together these used 9.8 vCPU-minutes."]}}